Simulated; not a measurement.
{"formula": "Ti4CO", "space_group": "I4_1md", "property": "phonon-limited electrical resistivity", "method": {"name": "Harmonic phonons and their coupling to the electrons by linear response in r²SCAN, without spin–orbit coupling, and then the Boltzmann equation, whose result our own script scales to the converged plasma energy", "program": "dft", "known_error": "In our tests it gave 0.35 to 1.6 times the measured resistivities of 37 compounds, and typically 0.85 times."}, "notes": ["The mesh of phonons stands for a supercell 12 Å wide. The electrons' smearing of 0.4 eV, with which the phonons were calculated, can hide a weak charge-density wave. For the sums over the Fermi surface, the phonons and their coupling were interpolated onto a much denser mesh.", "The resistivity that is given without an axis is the inverse of the conductivity's mean over directions, the mean free path is a mean too, and the plasma energy a root mean square.", "The mean free path isn't scaled to the converged plasma energy, and its convergence with the mesh for the Fermi surface wasn't checked. With an eighth of the points on the mesh for the Fermi surface, the resistivity comes out within 1%, and the wire's differs by under 1%. The full mesh's density of states is within 3% of the converged one. The phonons' own mesh wasn't refined.", "In our tests on 20 superconductors, λ in r²SCAN was typically 1.5 times the value inferred from experiment."], "values": {"resistivity_300K_microohm_cm": 37, "resistivity_by_axis_300K_microohm_cm": {"a": 54, "c": 23}, "resistivity_rise_300K_percent_per_K": 0.44, "resistivity_77K_microohm_cm": 2.7, "resistivity_of_8nm_wire_along_best_of_three_axes_300K_microohm_cm": 33, "current_weighted_mean_free_path_300K_nm": 6.5, "drude_lifetime_300K_fs": 18, "electronic_thermal_conductivity_by_wiedemann_franz_300K_W_per_m_K": 20, "plasma_energy_eV": 2.7, "plasma_energy_by_axis_eV": {"a": 2.3, "c": 3.4}, "root_mean_square_fermi_speed_1e6_m_per_s": 0.31, "states_of_both_spins_at_fermi_level_per_eV_per_atom": 0.38, "electron_phonon_coupling_lambda": 0.26, "transport_electron_phonon_coupling": 0.29, "phonon_energy_below_which_half_of_the_transport_coupling_lies_meV": 31, "phonon_energy_below_which_half_of_the_resistivity_at_77K_lies_meV": 24}, "structure": {"cell": {"a": 7.035, "c": 6.112}, "sites": [["Ti", "8b", 0, 0.203, 0], ["Ti", "8b", 0, 0.2043, 0.4949], ["C", "4a", 0, 0, 0.7427], ["O", "4a", 0, 0, 0.2525]], "relaxed_in": "r²SCAN", "starting_structure": "a calculated one from the Open Quantum Materials Database"}, "ground_state": {"method": "r²SCAN", "program": "dft", "energy_above_hull_meV_per_atom": 5, "magnetic_order": "none"}, "notes_on_the_results": {"notes": ["In μΩ cm, the resistivity is 1207 times the transport coupling, λ_tr, over the square of the plasma energy in eV, times 0.83 for how fully 300 K excites the phonons, and times 0.97 for the rest: the current favours the states that scatter least, and the bands change within kT of the Fermi level. The rise with temperature and the value at 77 K are by Ziman's formula, which at 77 K lay 10 to 80% above the full Boltzmann equation in our tests.", "The wire is a square one along c, the best of three directions at right angles, whose walls scatter every electron diffusely. Wires in other directions may differ: in our two tests on cubic metals, they gave up to 7% more in NiAl, and about twice as much in ReO₃."]}, "run_times": {"this_property": ["r²SCAN single point, 2 runs (12 atoms): 9 s (4×4×4 k-mesh) and 32 s (576 k-points) on 4 vCPUs (Intel Xeon 6975P-C).", "r²SCAN relaxation (12 atoms, 256 k-points, 4 steps): 23 s on 4 vCPUs (Intel Xeon 6975P-C).", "r²SCAN DFPT electron–phonon coupling with its ground state, Boltzmann resistivity and Eliashberg equations (12 atoms, 6×6×6 k-mesh, 2×2×2 q-mesh, 14×14×14 fine k- and q-mesh): 17 min on 60 vCPUs (Intel Xeon).", "Together these used 18 vCPU-hours."]}}